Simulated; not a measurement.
{"title": "First ligand exchange, on hydroxylated monoclinic HfO₂(-111), with 2.3 terminal OH and 2.3 bridging OH per nm²: Hf(MeCp)₂Me(OMe) binds at O–H and loses Me as CH₄", "sort": "first ligand exchange", "process": "Steps of this sort occur in a precursor's half-cycle of atomic layer deposition. These molecules and this surface are one of many combinations that were calculated for comparison, and need not be a working process.", "equation": "O–H* + Hf(MeCp)₂Me(OMe) → O–Hf(MeCp)₂(OMe)* + CH₄", "notation": "A star marks what is bound to the surface. MeCp is methylcyclopentadienyl, Me is methyl and OMe is methoxo.", "surface": "hydroxylated monoclinic HfO₂(-111), with 2.3 terminal OH and 2.3 bridging OH per nm²", "molecules": ["Hf(MeCp)₂Me(OMe), methoxo(methyl)bis(methylcyclopentadienyl)hafnium", "CH₄, methane"], "series": [{"series": "on several surfaces: Hf(MeCp)₂Me(OMe) binds at X–H and loses Me as CH₄", "what_changes": "the surface", "here": "hydroxylated monoclinic HfO₂(-111), with 2.3 terminal OH and 2.3 bridging OH per nm²"}, {"series": "on hydroxylated monoclinic HfO₂(-111), with 2.3 terminal OH and 2.3 bridging OH per nm²: M(MeCp)₂Me(OMe) binds at O–H and loses Me as CH₄", "what_changes": "the central atom M", "here": "Hf"}, {"series": "on hydroxylated monoclinic HfO₂(-111), with 2.3 terminal OH and 2.3 bridging OH per nm²: a precursor of Hf binds at O–H and loses Me as CH₄", "what_changes": "the rest of the precursor", "here": "Hf(MeCp)₂Me(OMe)"}, {"series": "on hydroxylated monoclinic HfO₂(-111), with 2.3 terminal OH and 2.3 bridging OH per nm²: Hf(MeCp)₂Me(OMe) binds at O–H and loses L as HL", "what_changes": "which ligand L reacts", "here": "Me"}], "method": {"slab": "The slab was cut from the bulk crystal, with 3 trilayers, of which the lowest is held. Water was split on it, at places that were sought with the learned potential PET-MAD and ranked in r²SCAN+rVV10. Its back has the same ending, which is held too. The cell has r²SCAN+rVV10's own lattice constants. A terminal OH can lean over to bridge two Hf at almost no change of energy, so an adsorbate can move it. On the like face of ZrO₂ every OH is bridging. For this record DFT relaxed all but the 45 held atoms of the slab's 126 (Hf₃₆H₁₂O₇₈), in a periodic cell of 11.87 by 12.09 Å at 114° (1.31 nm²) that is 30 Å high.", "dft": "Plane-wave PAW DFT in our DFT code, with a cutoff of 540 eV (around which the plane waves fade out), the Γ point alone, Gaussian smearing of 0.01 eV and a dipole correction. Each gas is one molecule in a box, at the same cutoff. Structures were converged on r²SCAN+rVV10's own forces, to 0.03 eV/Å unless a doubt says otherwise, by our optimiser, in which a learned potential only chooses the next point. Each energy is then a single point with a search for lower electronic states, magnetic ones included. The values in HSE06-D3(BJ), rev-vdW-DF2, RPBE and ωB97M-V are such single points on r²SCAN+rVV10's structures, and not those methods' own minima or saddles. RPBE has no dispersion term, so can put a state that dispersion binds, as it does a large adsorbed molecule, far too high.", "search": "Paths were searched with the potential PET-MAD (PET-MAD-S 1.6, learned from r²SCAN without spin), with D3(BJ) added. From 13 choices of reacting atoms it relaxed 214 poses with the bonds half made, tried to climb from 32 of them to saddles, and drove the bonds from 20 other starts, and found 30 paths, repeats included. The choices were of these sorts: at an OH bonded to one Hf, with that group's own hydrogen; at an OH bonded to two Hf, with that group's own hydrogen; at an OH bonded to two Hf, with the proton of a neighbour, an OH bonded to one Hf; at an OH bonded to one Hf, with the proton of a neighbour, an OH bonded to two Hf; at an O atom bonded to three Hf, with the proton of a neighbour, an OH bonded to two Hf; at an O atom bonded to three Hf, with the proton of a neighbour, an OH bonded to one Hf; at an OH bonded to one Hf, with that group's own hydrogen, from a start that also touches an O atom bonded to three Hf; at an OH bonded to two Hf, with that group's own hydrogen, from a start that also touches an OH bonded to one Hf; and 2 more. A second learned potential made 188 further searches for saddles and relaxed 200 poses of the adsorbed gas. 11 of the lowest paths were then tried in DFT. The record gives one that runs downhill from the gas if there is one, and otherwise the lowest, preferring those without side reactions. Each saddle has a negative curvature in DFT, and was followed down on both sides. A lower path, or another reaction altogether, may exist. Any barrier between the gas and the path's start wasn't searched for in DFT.", "zero_point_terms": "They are harmonic, from the vibrations of 12 atoms at and around the reacting bonds, with all the others held. Each is for r²SCAN+rVV10's own states, and needn't suit a method whose value is between others. None is given for a value whose free molecule isn't wholly among those atoms.", "warnings": "The optimiser's points go through the program's interface for dynamics, which can warn of a trajectory's energy whenever the search jumps to an unrelated structure. A real change of electronic state at a given structure shows against its single point, and is then listed as a doubt."}, "known_errors": ["This sort of step missed our check against measurements. Against 4 measured apparent activation energies, of silanes with silica's OH and of water with Al–CH₃, with zero-point terms added, r²SCAN+rVV10 was off by 0.27 eV on average (31% of their mean size), and too low in 2. On the same structures the error was 0.26 eV (30%) in HSE06-D3(BJ), 0.28 eV (33%) in rev-vdW-DF2, 0.48 eV (56%) in RPBE. Of 5 differences over 0.3 eV between those cases, r²SCAN+rVV10 had the right sign in 3, and was off by 0.45 eV (55%) on average. One reference was measured in supercritical CO₂, and one is our slope through two measured rates. No barrier of a metal precursor, or on a nitride, was checked. As a rough test of energies, one molecule's ligand exchanges in r²SCAN+rVV10 released this share of a whole cycle's measured heat, which includes the film's condensation: 72% for Al₂O₃.", "In 97 random steps of this kind, searched with one potential, a second search with twice the tries found a path more than 0.1 eV lower, or one with no barrier, in 16, where barriers averaged 0.9 eV. Three slower ones hadn't ended, and neither search can find a mechanism that wasn't among its routes.", "On our structures, mostly of non-metals, VASP's single points repeated 133 of r²SCAN+rVV10's barriers to 0.008 eV on average (1% of their mean size), and 159 reaction energies to 0.012 eV (1%). A finer k-mesh moved such values by under 0.01 eV on average (under 1%), and by 0.17 eV at most.", "Energies are electronic ones, extrapolated to no smearing, with no zero-point, thermal or entropy terms and no spin–orbit coupling. They hold for this slab and coverage, and the slab's size wasn't varied for this case."], "doubts": ["Some of these results are doubtful; see the notes after them."], "reacting_bonds": {"site_and_mechanism": "at an OH bonded to one Hf, with the proton of a neighbour, an OH bonded to two Hf", "bonds_to_form": ["H118–C154", "Hf127–O121"], "bonds_to_break": ["O115–H118", "Hf127–C154"]}, "outcome": "Two saddles were found on the path.", "values": [{"quantity": "barrier"}, {"quantity": "saddle's energy from the gas", "definition": "The energy of saddle 2 less that of the reactants apart. It's negative where the saddle lies below the gas's level.", "eV": {"r²SCAN+rVV10": -1.14, "HSE06-D3(BJ)": -1.32, "rev-vdW-DF2": -0.72, "RPBE": 1.88, "ωB97M-V": -1.02}, "agreement": "The slab's 4 methods with dispersion agree on the sign, and span 0.60 eV, or 53% of r²SCAN+rVV10's value. RPBE, without dispersion, has the opposite sign to r²SCAN+rVV10."}, {"quantity": "reverse barrier"}, {"quantity": "largest rise"}, {"quantity": "adsorption energy", "definition": "The energy of intermediate 1 less that of the reactants apart. It's negative where the gas binds, before it reacts. In that state a ligand has slipped on its centre (Hf127–C142, Hf127–C144 and Hf127–C145 parted). Only places near the reacting sites were searched.", "eV": {"r²SCAN+rVV10": -1.59, "HSE06-D3(BJ)": -1.85, "rev-vdW-DF2": -1.1, "RPBE": 1.45, "ωB97M-V": -1.68}, "agreement": "The slab's 4 methods with dispersion agree on the sign, and span 0.75 eV, or 47% of r²SCAN+rVV10's value. RPBE, without dispersion, has the opposite sign to r²SCAN+rVV10."}, {"quantity": "reaction energy", "definition": "The energy of the products apart less that of the reactants apart. It's negative where the step releases energy. The surface after was relaxed from this path's end, and may not be in its lowest form.", "eV": {"r²SCAN+rVV10": -2.85, "HSE06-D3(BJ)": -3.09, "rev-vdW-DF2": -2.46, "RPBE": -0.62, "ωB97M-V": -2.85}, "agreement": "The slab's 4 methods with dispersion agree on the sign, and span 0.63 eV, or 22% of r²SCAN+rVV10's value. RPBE, without dispersion, has the same sign as r²SCAN+rVV10."}, {"quantity": "reaction energy to the lowest product found", "definition": "The same equation's energy, to the lowest product of a separate search over sites and conformers, which a learned potential proposed and DFT relaxed. No path to that product was calculated. This case's series take this value. Its route or site, before it relaxed: at an OH bonded to one Hf, with the proton of a neighbour, an OH bonded to two Hf. In it O115 is bonded to H124, Hf108 and Hf92; O121 is bonded to Hf127 and Hf97; H124 is bonded to O115.", "eV": {"r²SCAN+rVV10": -3.4, "HSE06-D3(BJ)": -3.54, "rev-vdW-DF2": -2.95, "RPBE": -1.04, "ωB97M-V": -3.52}, "agreement": "The slab's 4 methods with dispersion agree on the sign, and span 0.59 eV, or 17% of r²SCAN+rVV10's value. RPBE, without dispersion, has the same sign as r²SCAN+rVV10."}, {"quantity": "reaction energy before anything leaves", "definition": "The energy of the path's end less that of the reactants apart.", "eV": {"r²SCAN+rVV10": -3.09, "HSE06-D3(BJ)": -3.38, "rev-vdW-DF2": -2.67, "RPBE": -0.49, "ωB97M-V": -3.11}, "agreement": "The slab's 4 methods with dispersion agree on the sign, and span 0.71 eV, or 23% of r²SCAN+rVV10's value. RPBE, without dispersion, has the same sign as r²SCAN+rVV10."}, {"quantity": "desorption energy of what leaves", "definition": "The energy of the products apart less that of the path's end. It includes the surface's relaxation afterwards, and no barrier to it was searched for.", "eV": {"r²SCAN+rVV10": 0.24, "HSE06-D3(BJ)": 0.29, "rev-vdW-DF2": 0.21, "RPBE": -0.13, "ωB97M-V": 0.26}, "agreement": "The slab's 4 methods with dispersion agree on the sign, and span 0.08 eV, or 33% of r²SCAN+rVV10's value. RPBE, without dispersion, has the opposite sign to r²SCAN+rVV10.", "zero_point_term_to_add_eV": {"r²SCAN+rVV10": -0.04}}], "notes": ["The first path began above the adsorbed complex, and had its top at -0.89 eV from the reactants apart in r²SCAN+rVV10. So the potential also drove the step's bonds from that complex, and DFT tried the lowest of those paths. This record gives the second path. The first's last energy is -2.72 eV."], "states": {"about": "All of these are r²SCAN+rVV10's, unless a key names another method. An atom's number is its place in the cell, and a bonded neighbour is any atom within about 1.3 times the sum of the covalent radii, which at a saddle can be a mere contact. Energies count from the surface before the step, with any arriving gas far away. An imaginary wavenumber is from DFT's curvature along a direction that the optimiser's model gave, so its size is a lower limit. Stiff vibrations are the harmonic ones above 1300 cm⁻¹, of the atoms around the reacting bonds alone. A slab's gap and edges are those of the whole thin slab at its k-points, surface states and underside included, so they aren't the material's own. Where a molecule has no bound empty level, its LUMO is a state of its box. The dipole is the whole cell's, and is positive where its positive end is on top.", "in_order": [{"state": "the surface before the step", "is": "a minimum", "lengths_Å": {"O115–H118": 0.99}, "stiff_vibrations_per_cm": [3172, 3842], "bonded_neighbours_Å": {"O115": "H118 0.99, Hf108 2.12, Hf92 2.17", "H118": "O115 0.99", "O121": "H124 0.96, Hf97 2.03"}, "bader_charges_e": {"O115": -1.32, "H118": 0.63, "O121": -1.25}, "gap_eV": {"r²SCAN+rVV10": 4.86, "HSE06-D3(BJ)": 5.98}, "band_edges_from_the_vacuum_eV": {"r²SCAN+rVV10": {"highest_filled": -7.01, "lowest_empty": -2.15}, "HSE06-D3(BJ)": {"highest_filled": -7.74, "lowest_empty": -1.76}}, "dipole_e_Å": 0.01}, {"state": "the arriving gas", "is": "a molecule of HfC₁₄H₂₀O", "lengths_Å": {"Hf127–C154": 2.26}, "stiff_vibrations_per_cm": [1444, 1447, 2994, 3063, 3070], "bonded_neighbours_Å": {"Hf127": "O159 1.93, 11 C at 2.26 to 2.56", "C154": "H156 1.09, H157 1.09, H155 1.10, Hf127 2.26"}, "bader_charges_e": {"Hf127": 2.27, "C154": -0.44}, "homo_lumo_gap_eV": {"r²SCAN+rVV10": 4.43, "HSE06-D3(BJ)": 5.23}}, {"state": "the path's start", "is": "a minimum", "energy_eV": -1.58, "lengths_Å": {"H118–C154": 2.04, "Hf127–O121": 2.28, "O115–H118": 0.97, "Hf127–C154": 2.29}, "stiff_vibrations_per_cm": [1461, 1468, 2974, 3063, 3103, 3536, 3807], "bonded_neighbours_Å": {"O115": "H118 0.97, Hf108 2.13, Hf92 2.16", "H118": "O115 0.97", "O121": "H124 0.96, Hf97 2.11, Hf127 2.28", "Hf127": "O159 2.21, O121 2.28, 11 C at 2.29 to 2.67", "C154": "H156 1.09, H157 1.09, H155 1.10, Hf127 2.29"}, "bader_charges_e": {"O115": -1.31, "H118": 0.6, "O121": -1.28, "Hf127": 2.32, "C154": -0.4, "sum over the atoms from the gas": 0.05}, "gap_eV": {"r²SCAN+rVV10": 3.73, "HSE06-D3(BJ)": 4.56}, "dipole_e_Å": 0.48, "other_bonds_since_the_reactants": "Hf107–O159 formed"}, {"state": "saddle 1", "is": "a saddle", "energy_eV": -1.44, "lengths_Å": {"H118–C154": 1.95, "Hf127–O121": 2.21, "O115–H118": 0.98, "Hf127–C154": 2.28}, "angles_deg": {"O115–H118–C154": 169, "Hf127–C154–H118": 158, "C154–Hf127–O121": 75}, "imaginary_wavenumber_per_cm": 36, "stiff_vibrations_per_cm": [1455, 1473, 2995, 3081, 3107, 3465, 3738], "bonded_neighbours_Å": {"O115": "H118 0.98, Hf108 2.12, Hf92 2.15", "H118": "O115 0.98", "O121": "H124 0.96, Hf97 2.10, Hf127 2.21", "Hf127": "O159 2.18, O121 2.21, 8 C at 2.28 to 2.61", "C154": "H156 1.09, H157 1.09, H155 1.09, Hf127 2.28"}, "bader_charges_e": {"O115": -1.32, "H118": 0.61, "O121": -1.3, "Hf127": 2.36, "C154": -0.44}, "gap_eV": {"r²SCAN+rVV10": 3.67, "HSE06-D3(BJ)": 4.49}, "dipole_e_Å": 0.3, "other_bonds_since_the_reactants": "Hf107–O159 formed, and Hf127–C144 parted"}, {"state": "intermediate 1", "is": "a minimum", "energy_eV": -1.59, "lengths_Å": {"H118–C154": 1.88, "Hf127–O121": 2.15, "O115–H118": 0.98, "Hf127–C154": 2.28}, "stiff_vibrations_per_cm": [1466, 1486, 3001, 3098, 3113, 3343, 3370], "bonded_neighbours_Å": {"O115": "H118 0.98, Hf108 2.11, Hf92 2.14", "H118": "O115 0.98", "O121": "H124 0.98, Hf97 2.06, Hf127 2.15", "Hf127": "O121 2.15, O159 2.21, O109 2.31, 8 C at 2.28 to 2.66", "C154": "H157 1.09, H155 1.09, H156 1.09, Hf127 2.28"}, "bader_charges_e": {"O115": -1.32, "H118": 0.61, "O121": -1.31, "Hf127": 2.41, "C154": -0.48}, "gap_eV": {"r²SCAN+rVV10": 2.84, "HSE06-D3(BJ)": 3.59}, "dipole_e_Å": 0.03, "other_bonds_since_the_reactants": "Hf107–O159 and O109–Hf127 formed, and Hf127–C142, Hf127–C144 and Hf127–C145 parted"}, {"state": "saddle 2", "is": "a saddle", "energy_eV": -1.14, "lengths_Å": {"H118–C154": 1.38, "Hf127–O121": 2.13, "O115–H118": 1.21, "Hf127–C154": 2.45}, "angles_deg": {"O115–H118–C154": 167, "Hf127–C154–H118": 150, "C154–Hf127–O121": 78}, "imaginary_wavenumber_per_cm": 1122, "stiff_vibrations_per_cm": [1327, 1390, 1407, 3090, 3268, 3294, 3381], "bonded_neighbours_Å": {"O115": "H118 1.21, Hf108 2.05, Hf92 2.06", "H118": "O115 1.21, C154 1.38", "O121": "H124 0.98, Hf97 2.08, Hf127 2.13", "Hf127": "O121 2.13, O159 2.16, O109 2.23, 8 C at 2.45 to 2.68", "C154": "H157 1.08, H156 1.08, H155 1.08, H118 1.38, Hf127 2.45"}, "bader_charges_e": {"O115": -1.28, "H118": 0.48, "O121": -1.31, "Hf127": 2.43, "C154": -0.57}, "gap_eV": {"r²SCAN+rVV10": 2.9, "HSE06-D3(BJ)": 3.62}, "dipole_e_Å": 0.17, "other_bonds_since_the_reactants": "Hf107–O159 and O109–Hf127 formed, and Hf127–C142, Hf127–C144 and Hf127–C145 parted"}, {"state": "the path's end", "is": "a minimum", "energy_eV": -3.09, "lengths_Å": {"H118–C154": 1.09, "Hf127–O121": 2.04, "O115–H118": 3.68, "Hf127–C154": 5.27}, "bonded_neighbours_Å": {"O115": "Hf108 1.97, Hf92 1.98", "H118": "C154 1.09", "O121": "H124 0.98, Hf127 2.04, Hf97 2.12", "Hf127": "O159 2.04, O121 2.04, O109 2.10, C146 2.41, C133 2.48, C132 2.49, C128 2.51, C131 2.53, C129 2.56", "C154": "H118 1.09, H156 1.09, H157 1.09, H155 1.09"}, "bader_charges_e": {"O115": -1.25, "H118": 0.02, "O121": -1.29, "Hf127": 2.47, "C154": -0.02}, "gap_eV": {"r²SCAN+rVV10": 2.82, "HSE06-D3(BJ)": 3.61}, "dipole_e_Å": 0.37, "other_bonds_since_the_reactants": "Hf107–O159 and O109–Hf127 formed, and Hf127–C141, Hf127–C142, Hf127–C144 and Hf127–C145 parted"}, {"state": "the surface after the step", "is": "a minimum", "lengths_Å": {"Hf127–O121": 2.04}, "stiff_vibrations_per_cm": [3532], "bonded_neighbours_Å": {"O115": "Hf108 1.97, Hf92 1.97", "O121": "H124 0.97, Hf127 2.04, Hf97 2.12", "Hf127": "O159 2.04, O121 2.04, O109 2.10, C146 2.41, C133 2.48, C132 2.49, C128 2.51, C131 2.53, C129 2.56"}, "bader_charges_e": {"O115": -1.25, "O121": -1.29, "Hf127": 2.47}, "gap_eV": {"r²SCAN+rVV10": 2.82, "HSE06-D3(BJ)": 3.62}, "band_edges_from_the_vacuum_eV": {"r²SCAN+rVV10": {"highest_filled": -4.9, "lowest_empty": -2.08}, "HSE06-D3(BJ)": {"highest_filled": -5.29, "lowest_empty": -1.68}}, "dipole_e_Å": 0.4, "other_bonds_since_the_reactants": "Hf107–O159 and O109–Hf127 formed, and Hf127–C141, Hf127–C142, Hf127–C144 and Hf127–C145 parted"}, {"state": "the leaving gas", "is": "a molecule of CH₄", "lengths_Å": {"H118–C154": 1.09}, "bonded_neighbours_Å": {"H118": "C154 1.09", "C154": "H155 1.09, H157 1.09, H156 1.09, H118 1.09"}, "bader_charges_e": {"H118": -0.01, "C154": 0.02}, "homo_lumo_gap_eV": {"r²SCAN+rVV10": 9.74, "HSE06-D3(BJ)": 10.18}}]}, "structures": {"about": "Positions in Å of the reacting groups and the atoms that hold them, with the vacuum along +z. The slab is periodic in its plane, so two bonded atoms may be printed a cell apart. The minima and saddles are r²SCAN+rVV10's.", "the path's start": "Hf92 7.75 5.36 14.50; Hf97 8.32 9.36 14.75; Hf107 11.22 10.87 15.31; Hf108 5.01 7.16 15.05; O109 10.32 8.84 15.40; O115 6.61 6.23 16.11; H118 7.11 6.75 16.77; O121 8.65 10.24 16.64; H124 8.04 10.97 16.79; Hf127 9.62 9.65 18.61; C128 11.22 8.78 20.47; C129 12.09 9.11 19.42; C130 13.26 10.02 19.50; C131 11.78 8.24 18.33; C132 10.75 7.38 18.74; C133 10.37 7.73 20.06; H134 11.21 9.27 21.44; H135 13.16 10.74 20.32; H136 14.16 9.43 19.70; H137 13.43 10.57 18.58; H138 12.28 8.25 17.37; H139 10.31 6.58 18.15; H140 9.59 7.26 20.64; C141 8.61 10.20 20.84; C142 7.44 10.03 20.06; C143 6.35 9.04 20.31; C144 7.43 11.07 19.11; C145 8.56 11.88 19.29; C146 9.31 11.33 20.36; H147 8.89 9.58 21.68; H148 5.65 9.44 21.05; H149 5.79 8.82 19.41; H150 6.74 8.10 20.71; H151 6.66 11.21 18.36; H152 8.82 12.74 18.69; H153 10.22 11.74 20.78; C154 8.12 8.02 17.99; H155 8.62 7.59 17.11; H156 7.18 8.47 17.69; H157 7.95 7.20 18.70; C158 11.46 12.19 18.05; O159 10.93 11.01 17.46; H160 12.43 12.45 17.62; H161 10.77 13.03 17.92; H162 11.62 12.04 19.12", "saddle 1": "Hf92 7.75 5.36 14.49; Hf97 8.31 9.37 14.78; Hf107 11.25 10.87 15.26; Hf108 5.01 7.16 15.05; O109 10.31 8.84 15.52; O115 6.59 6.21 16.09; H118 7.10 6.68 16.78; O121 8.54 10.21 16.69; H124 7.90 10.87 16.98; Hf127 9.75 9.44 18.38; C128 11.18 8.74 20.44; C129 12.10 9.13 19.45; C130 13.20 10.13 19.60; C131 11.95 8.22 18.36; C132 10.97 7.27 18.71; C133 10.48 7.60 20.00; H134 11.05 9.23 21.40; H135 12.96 10.88 20.36; H136 14.11 9.62 19.92; H137 13.42 10.64 18.67; H138 12.51 8.26 17.44; H139 10.64 6.43 18.11; H140 9.70 7.08 20.53; C141 8.26 9.89 20.34; C142 7.07 10.09 19.60; C143 5.89 9.18 19.54; C144 7.16 11.35 18.97; C145 8.40 11.92 19.29; C146 9.10 11.03 20.15; H147 8.41 9.10 21.05; H148 5.13 9.49 20.26; H149 5.42 9.18 18.55; H150 6.17 8.15 19.78; H151 6.43 11.79 18.31; H152 8.76 12.88 18.94; H153 9.98 11.27 20.72; C154 8.31 7.76 17.87; H155 8.74 7.20 17.03; H156 7.36 8.21 17.57; H157 8.13 7.03 18.67; C158 11.35 12.16 18.04; O159 10.94 10.96 17.37; H160 12.34 12.47 17.69; H161 10.63 12.95 17.84; H162 11.41 11.99 19.11", "saddle 2": "Hf92 7.71 5.38 14.53; Hf97 8.28 9.37 14.79; Hf107 11.30 10.92 15.23; Hf108 5.05 7.14 15.07; O109 10.27 8.78 15.78; O115 6.61 6.23 16.04; H118 7.28 6.71 16.93; O121 8.43 10.12 16.72; H124 7.81 10.72 17.19; Hf127 9.89 9.15 17.95; C128 11.08 8.54 20.14; C129 12.12 8.98 19.28; C130 13.10 10.06 19.57; C131 12.19 8.06 18.21; C132 11.22 7.05 18.42; C133 10.53 7.35 19.61; H134 10.78 9.02 21.06; H135 12.74 10.76 20.32; H136 14.03 9.62 19.96; H137 13.37 10.63 18.67; H138 12.86 8.13 17.37; H139 11.07 6.18 17.79; H140 9.74 6.76 20.05; C141 8.02 9.65 19.81; C142 6.77 9.98 19.26; C143 5.58 9.09 19.17; C144 6.85 11.32 18.81; C145 8.13 11.81 19.07; C146 8.89 10.78 19.67; H147 8.22 8.75 20.38; H148 4.83 9.36 19.92; H149 5.08 9.17 18.20; H150 5.84 8.04 19.33; H151 6.05 11.87 18.32; H152 8.48 12.80 18.83; H153 9.80 10.94 20.24; C154 8.19 7.39 17.71; H155 8.90 6.89 17.06; H156 7.59 8.24 17.42; H157 8.05 6.98 18.69; C158 11.24 12.12 18.03; O159 10.95 10.92 17.31; H160 12.20 12.53 17.70; H161 10.44 12.85 17.86; H162 11.30 11.91 19.10"}, "notes_on_the_results": {"doubts": ["In saddle 2 the molecule comes within 2.7 Å of its periodic image, so the values are those of a crowded layer."]}, "run_times": ["search for the step's paths with the learned potential PET-MAD and D3(BJ) (162 atoms): 9,976 s on 16 vCPUs (AMD EPYC).", "first guesses at the step's saddles with the learned potential PET-MAD and D3(BJ) (162 atoms): 542 s on 16 vCPUs (AMD EPYC).", "searches for saddles and their ends with a learned potential, and not DFT, 3 runs (162 atoms): 33 to 690 s each on one shared H100.", "turning groups about their bonds, with no energies: 4 s on 4 vCPUs (AMD EPYC).", "relaxations with a learned potential, and not DFT, 2 runs (157 to 162 atoms): 48 to 51 s each on one shared H100.", "checks of the proposed structures with the learned potential PET-MAD and D3(BJ), 2 runs (162 atoms): 57 to 371 s each on 8 vCPUs (AMD EPYC, Intel Xeon).", "r²SCAN+rVV10 relaxation in our DFT code, with the learned potential PET-MAD choosing the steps, 11 runs (126 to 162 atoms): 46 to 206 s each on 16 vCPUs (AMD EPYC, AMD EPYC 9755, Intel Xeon).", "r²SCAN+rVV10 single point in our DFT code, with a search for lower electronic states, 19 runs (126 to 162 atoms): 105 to 637 s each on 16 vCPUs (AMD EPYC, AMD EPYC 9755, Intel Xeon, Intel Xeon 6975P-C).", "r²SCAN+rVV10 relaxation of a molecule in our DFT code, with the learned potential PET-MAD choosing the steps (36 atoms): 151 s on 16 vCPUs (AMD EPYC).", "r²SCAN+rVV10 single point of a molecule in our DFT code, with a search for lower electronic states (36 atoms): 60 s on 16 vCPUs (AMD EPYC).", "r²SCAN+rVV10 search for saddles and their ends in our DFT code, with the learned potential PET-MAD choosing the steps, 4 runs (162 atoms): 657 to 5,730 s each on 16 vCPUs (AMD EPYC, Intel Xeon).", "search for the lowest product with the learned potential PET-MAD and D3(BJ) (162 atoms): 957 s on 16 vCPUs (AMD EPYC).", "relaxations with the learned potential PET-MAD and D3(BJ) (157 atoms): 342 s on 16 vCPUs (AMD EPYC).", "r²SCAN+rVV10 relaxation of a molecule in our DFT code, with the learned potential PET-MAD choosing the steps, 4 runs (5 atoms): 15 to 30 s each on 8 vCPUs (AMD EPYC, AMD EPYC 9755).", "r²SCAN+rVV10 single point of a molecule in our DFT code, with a search for lower electronic states, 4 runs (5 atoms): 17 to 29 s each on 8 vCPUs (AMD EPYC, AMD EPYC 9755).", "rev-vdW-DF2 single point in our DFT code, with a search for lower electronic states, 2 runs (126 to 157 atoms): 72 to 118 s each on 16 vCPUs (AMD EPYC).", "RPBE single point in our DFT code, with a search for lower electronic states, 2 runs (126 to 157 atoms): 60 to 84 s each on 16 vCPUs (AMD EPYC).", "HSE06-D3(BJ) single point in our DFT code, with a search for lower electronic states, 2 runs (126 to 157 atoms): 18 to 22 s each on one H200.", "ωB97M-V single point in our DFT code, with a search for lower electronic states, 2 runs (126 to 157 atoms): 52 to 56 s each on one H200.", "rev-vdW-DF2 single point of a molecule in our DFT code, with a search for lower electronic states (36 atoms): 38 s on 16 vCPUs (AMD EPYC).", "RPBE single point of a molecule in our DFT code, with a search for lower electronic states (36 atoms): 26 s on 16 vCPUs (AMD EPYC).", "HSE06-D3(BJ) single point of a molecule in our DFT code, with a search for lower electronic states (36 atoms): 12 s on one H200.", "ωB97M-V single point of a molecule in our DFT code, with a search for lower electronic states (36 atoms): 20 s on one H200.", "rev-vdW-DF2 single point of a molecule in our DFT code, with a search for lower electronic states, 2 runs (5 atoms): 11 to 25 s each on 8 vCPUs (AMD EPYC).", "RPBE single point of a molecule in our DFT code, with a search for lower electronic states, 2 runs (5 atoms): 7 to 12 s each on 8 vCPUs (AMD EPYC).", "HSE06-D3(BJ) single point of a molecule in our DFT code, with a search for lower electronic states, 2 runs (5 atoms): 12 to 20 s each on 8 vCPUs (AMD EPYC).", "ωB97M-V single point of a molecule in our DFT code, with a search for lower electronic states, 2 runs (5 atoms): 30 to 51 s each on 8 vCPUs (AMD EPYC).", "rev-vdW-DF2 single points on 4 structures in our DFT code, with a search for lower electronic states (162 atoms): 689 s on 16 vCPUs (Intel Xeon).", "RPBE single points on 4 structures in our DFT code, with a search for lower electronic states (162 atoms): 328 s on 16 vCPUs (AMD EPYC).", "HSE06-D3(BJ) single points on 4 structures in our DFT code, with a search for lower electronic states (162 atoms): 88 s on one H200.", "ωB97M-V single points on 4 structures in our DFT code, with a search for lower electronic states (162 atoms): 215 s on one H200.", "r²SCAN+rVV10 force constants by finite differences in our DFT code, 13 runs (36 to 162 atoms): 236 to 4,123 s each on 16 vCPUs (AMD EPYC, AMD EPYC 9755, Intel Xeon).", "r²SCAN+rVV10 force constants by finite differences in our DFT code, 2 runs (5 atoms): 54 to 123 s each on 8 vCPUs (AMD EPYC).", "search for paths from the adsorbed complex with the learned potential PET-MAD and D3(BJ) (162 atoms): 2,254 s on 8 vCPUs (AMD EPYC).", "r²SCAN+rVV10 search for a saddle in our DFT code, with the learned potential PET-MAD choosing the steps (162 atoms): 260 s on 16 vCPUs (AMD EPYC).", "rev-vdW-DF2 single points on 6 structures in our DFT code, with a search for lower electronic states (162 atoms): 837 s on 16 vCPUs (Intel Xeon).", "RPBE single points on 6 structures in our DFT code, with a search for lower electronic states (162 atoms): 596 s on 16 vCPUs (Intel Xeon).", "HSE06-D3(BJ) single points on 6 structures in our DFT code, with a search for lower electronic states (162 atoms): 219 s on one H100.", "ωB97M-V single points on 6 structures in our DFT code, with a search for lower electronic states (162 atoms): 354 s on one H100."]}